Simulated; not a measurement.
{"formula": "Co3TiO8", "space_group": "P6_3mc", "property": "a calculation that gave no result", "of": {"calculation": "magnetocrystalline anisotropy", "settings": {"functional": "r2SCAN", "self-consistent": false}}, "method": {"name": "magnetocrystalline anisotropy, for the crystal as relaxed in r²SCAN+U (U = 2.3 eV on Co and 1.4 eV on Ti)", "program": "dft"}, "notes": ["The remaining notes are on the crystal's structure and ground state.", "In our tests on oxides, the gap in r²SCAN with a U missed measured ones by 0.5 eV on average, and was about as often too wide as too narrow.", "r²SCAN+U can choose the wrong magnetic order, or give one to a crystal that really has none."], "caution": "The crystal's structure or ground state is in some doubt; see the notes after the results.", "structure": {"cell": {"a": 5.58, "c": 8.843}, "sites": [["Co", "6c", 0.1678, 0.8322, 0], ["Ti", "2b", "1/3", "2/3", 0.2814], ["O", "2a", 0, 0, 0.1084], ["O", "2b", "1/3", "2/3", 0.8891], ["O", "6c", 0.1631, 0.8369, 0.3911], ["O", "6c", 0.4816, 0.5184, 0.1181]], "relaxed_in": "r²SCAN+U (U = 2.3 eV on Co and 1.4 eV on Ti)", "starting_structure": "a calculated one from the Materials Project"}, "ground_state": {"method": "r²SCAN+U", "program": "dft", "energy_above_hull_meV_per_atom": 176, "magnetic_order": "antiferromagnetic"}, "notes_on_the_results": {"notes": ["The anisotropy is not settled, since the spins' response to spin–orbit coupling comes out unstable. An unstable response may be the method's fault, or the calculated collinear order may be no minimum.", "The remaining notes are on the crystal's structure and ground state.", "Learned potentials relaxed some other structures of this formula and put them higher, and DFT didn't calculate them, so one may still be lower."]}, "run_times": {"this_calculation": ["r²SCAN single point with force-theorem magnetic anisotropy, stopped by an error, 3 runs (48 atoms, 24 k-points, spin-polarised): 4.5 to 9.8 min each on 16 vCPUs (Intel Xeon), summing to 23 min."]}}